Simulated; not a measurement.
{"formula": "Y4IrPd3", "space_group": "P4/mmm", "property": "orbital make-up of the electronic states", "method": {"name": "r²SCAN, with Löwdin's projections of the states", "program": "our DFT code", "known_error": "In our tests on 61 crystals, our DFT code and VASP agreed within 0.05 eV on a centre and 1 point on a share nine times in ten, but another choice of orbitals often changes a share by 10 to 60% of itself, and typically moves a centre by 0.1 eV, or by 0.3 for an early metal's d and 0.7 for a metal's p."}, "notes": ["Our DFT code projects the states on free atoms' orbitals, made orthogonal by Löwdin's method, and our own script averages over energy, so counts and shares are approximate.", "A shell's centre is the mean energy of the middle 80% of its filled states, over all its element's atoms, and its marks are the means around their 10% and 90% points. Its count includes its share of the bonds, so a formally empty shell has one too.", "Energies are from the Fermi level, and states are counted down to −12 eV, or −17 for Y 4d. A shell may have gaps between its marks, so its centre is a mean and needn't be a level. Weight in a distant band can pull a mark far out, and the centre too.", "Densities of states are of both spins, and are converged to about 5%, except beside narrow peaks and in dips. Those at the Fermi level are averaged over about 0.1 eV, so beside a steep edge they take in its tail.", "The rest of the states lies in shells that aren't named, such as most elements' outer s, or in no orbital, as between the atoms. Most metals' empty p shells aren't projected on, so their neighbours' counts and shares take in part of that weight.", "The d shell of Y is wide enough to take in part of the neighbours' states, so its weight in the filled states and at the Fermi level can be too high.", "These states are calculated without spin–orbit coupling, which would split Ir 5d."], "values": {"filled_shells": {"Y 4d": {"electrons_per_atom": 2.0, "centre_eV": -2.61, "lower_mark_eV": -4.3, "upper_mark_eV": -0.4}, "Ir 5d": {"electrons_per_atom": 8.0, "centre_eV": -2.57, "lower_mark_eV": -3.8, "upper_mark_eV": -1.5}, "Pd 4d": {"electrons_per_atom": 9.3, "centre_eV": -3.45, "lower_mark_eV": -4.2, "upper_mark_eV": -2.4}}, "states_at_the_fermi_level_per_eV_per_atom": 0.55, "mean_states_per_eV_per_atom_in_ranges_from_the_fermi_level": {"−1.5 to 0 eV": 0.45, "−0.3 to 0 eV": 0.57, "0 to 0.3 eV": 0.56, "0 to 1.5 eV": 0.82}, "shares_at_the_fermi_level_percent": {"Y 4d": 49, "Ir 5d": 17, "Pd 4d": 10, "the rest": 24}, "states_at_the_fermi_level_per_eV_per_atom_of_its_element": {"Y 4d": 0.53, "Ir 5d": 0.75, "Pd 4d": 0.15}}, "structure": {"cell": {"a": 3.467, "c": 13.992}, "sites": [["Y", "2g", 0, 0, 0.1192], ["Y", "2g", 0, 0, 0.3733], ["Ir", "1c", 0.5, 0.5, 0], ["Pd", "1d", 0.5, 0.5, 0.5], ["Pd", "2h", 0.5, 0.5, 0.2488]], "relaxed_in": "r²SCAN", "starting_structure": "a calculated one from the Alexandria database"}, "ground_state": {"method": "r²SCAN", "program": "our DFT code", "energy_above_hull_meV_per_atom": 29, "magnetic_order": "none"}, "notes_on_the_results": {"notes": ["Within 1.5 eV of the Fermi level the density of states, per eV and atom and averaged over about 0.1 eV, is highest (1.26) at +1.35 eV. Within 1.5 eV of the Fermi level it is lowest (0.32) at −0.75 eV."]}, "run_times": {"this_property": ["Our DFT code, r²SCAN single point with density of states (8 atoms, 300 k-points, 1,805-point k-mesh for the density of states): 15 s on 16 vCPUs (AMD EPYC)."]}}